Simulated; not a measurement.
{"formula": "Ca3Ni4Sn4", "space_group": "I-43m", "property": "plasma frequency and Fermi velocity", "method": {"name": "r²SCAN", "program": "The DFT code and BoltzTraP2 26.3.1", "known_error": "In our tests on 28 metals, its plasma frequencies missed the measured ones by 13% in the median and were mostly too high, most of all in the magnets Fe and FeSn, at 1.7 and 2.6 times the measured."}, "notes": ["BoltzTraP2 interpolated the bands from 47 irreducible k-points. The sums over the Fermi surface are at 300 K, without spin–orbit coupling. The plasma frequency is Drude's, unscreened. All electrons are taken to have one mean free path λ, which isn't calculated. Correlations that make electrons heavier are left out.", "These are the figures of the magnetic order that is given, and can change much with that order."], "caution": "The crystal's structure or ground state is in some doubt; see the notes after the results.", "values": {"plasma_frequency_eV": 2.68, "rms_fermi_velocity_1e5_m_per_s": 2.84, "resistivity_times_mean_free_path_1e-16_ohm_m2": 26.3, "spin_polarisation_of_current_percent": 82}, "structure": {"cell": {"a": 7.718}, "sites": [["Ca", "6b", 0, 0.5, 0.5], ["Ni", "8c", 0.1197, 0.1197, 0.1197], ["Sn", "8c", 0.3031, 0.3031, 0.3031]], "relaxed_in": "r²SCAN", "starting_structure": "a calculated one from the Alexandria database"}, "ground_state": {"method": "r²SCAN", "program": "dft", "energy_above_hull_meV_per_atom": 16, "magnetic_order": "ferromagnetic"}, "notes_on_the_results": {"notes": ["The mean plasma frequency is 2.56 eV for the majority spin and 0.81 eV for the minority spin, which add in squares. In these sums the two spins have 0.25 and 0.46 states per eV and atom, with root-mean-square velocities of 4.58 and 1.06 × 10⁵ m/s. With one relaxation time, the current's spin polarisation is 82%, in favour of the majority spin.", "The remaining notes are on the crystal's structure and ground state.", "DFT often gives a metal weak moments that the real one lacks, so this one's may not be real."]}, "run_times": {"this_property": ["r²SCAN single point with band energies, 3 runs (11 atoms, 8×8×8 k-mesh, spin-polarised): from 22 s (bands at 47 k-points) to 69 s (bands at 320 k-points) on 16 vCPUs (AMD EPYC), summing to 1.9 min.", "BoltzTraP2, band interpolation and Boltzmann transport, 2 runs (11 atoms, 12 bands): 5 s (20 irreducible k-points) and 5 s (47 irreducible k-points) on 4 vCPUs (AMD EPYC).", "Together these used 31 vCPU-minutes."]}}